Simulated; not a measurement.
{"formula": "ScPd2Sb", "space_group": "I4/mmm", "property": "electric field gradients and quadrupole couplings", "method": {"name": "r²SCAN", "program": "our DFT code", "known_error": "In our tests on 74 crystals, 83 quadrupole couplings of various elements lay typically 10% from the measured ones, and within 25% four times in five, though small ones can be far off."}, "notes": ["The gradients are for atoms at rest. Vzz is the tensor's principal value of largest size. A coupling is the size of eQVzz/h, for the isotope's tabulated quadrupole moment Q (Stone, IAEA, INDC(NDS)-0833, 2021).", "Spin–orbit coupling is left out, which can move the gradients at and beside Sb. In our tests it moved some heavy elements' by next to nothing, and Bi's in Bi₂Se₃ by over half.", "The gradient at Pd is what is left of large parts that cancel. In our repeats of gradients over 0.3 × 10²¹ V/m² that passed our other checks, our DFT code's and VASP's sizes differed by over a quarter at 3 of 36 sites of Pd and 12 of 55 of Pt."], "caution": "Some of these results are doubtful; see the notes after them.", "structure": {"cell": {"a": 4.313, "c": 7.613}, "sites": [["Sc", "2a", 0, 0, 0], ["Pd", "4d", 0, 0.5, 0.25], ["Sb", "2b", 0, 0, 0.5]], "relaxed_in": "r²SCAN", "starting_structure": "a calculated one from the Alexandria database"}, "values": {"sites": {"Sc": {"Vzz_1e21_V_per_m2": 0.97, "asymmetry": 0.0, "isotope": "45Sc", "quadrupole_coupling_size_MHz": 5.18, "highest_NQR_line_MHz": 1.11}, "Pd": {"Vzz_1e21_V_per_m2": 2.16, "asymmetry": 0.0, "isotope": "105Pd", "quadrupole_coupling_size_MHz": 34.5, "highest_NQR_line_MHz": 10.3}, "Sb": {"Vzz_1e21_V_per_m2": 22.1, "asymmetry": 0.0, "Vzz_axis": "along c", "isotope": "121Sb", "quadrupole_coupling_size_MHz": 290, "highest_NQR_line_MHz": 87.0}}}, "ground_state": {"method": "r²SCAN", "program": "our DFT code", "energy_above_hull_meV_per_atom": 91, "magnetic_order": "none"}, "notes_on_the_results": {"notes": ["By Löwdin's projections, Sb's p orbital along the axis of Vzz holds 1.15 electrons, and the two across it 1.32 each on average. These counts move charge from anions to cations, so they compare only between sites with like neighbours, and to about 0.03 electron. In our tests an imbalance of under 0.2 electron followed the gradient poorly.", "At Sc and Pd, a coarser mesh of k-points may change the gradient by up to a quarter, or by 0.04 × 10²¹ V/m² where it is small."]}, "run_times": {"this_property": ["Our DFT code, r²SCAN single point with electric field gradients (4 atoms, 16,000 k-points): 11 s on 16 vCPUs (AMD EPYC).", "Our DFT code, r²SCAN single point with electric field gradients (4 atoms, 5,488 k-points): 26 s on 4 vCPUs (Intel Xeon).", "Our DFT code, r²SCAN single point (4 atoms, 3,456 k-points): 23 s on 4 vCPUs (Intel Xeon).", "Together these used 6.2 vCPU-minutes."]}}